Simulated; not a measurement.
{"formula": "Ba3CaSn2", "space_group": "Ibam", "property": "surface energy and band edges", "of": {"face": "(0 1 0)", "termination": "Ba, with Sn at 1.15 Å beneath it as cut"}, "method": {"name": "r²SCAN on a slab, with HSE06 for the band edges that are marked so", "program": "dft", "known_error": "In our tests on ten faces, ionisation energies were on average 0.4 eV off in HSE06 and 0.8 in r²SCAN, and up to 1.1 and 1.7 too low (MgO), and seven faces' affinities 0.3 and 0.4 eV off on average, and up to 0.9 and 1.2; the surface energy is untested."}, "notes": ["The cut breaks 6.7 Ba–Sn (3.47 Å) bonds per nm², besides 6.7 Ba–Ba (4.45 Å) contacts, for the two new faces together.", "The slab is bare and stoichiometric. A learned potential (PET-OMat) chose its cut and starting positions, from which r²SCAN relaxed it, with its middle held. A reconstruction may have been missed.", "The values leave out spin–orbit coupling."], "caution": "The crystal's structure or ground state is in some doubt; see the notes after the results.", "structure": {"cell": {"a": 7.947, "b": 17.17, "c": 7.553}, "sites": [["Ba", "4a", 0, 0, 0.25], ["Ba", "8j", 0.2141, 0.3167, 0], ["Ca", "4b", 0.5, 0, 0.25], ["Sn", "8j", 0.2264, 0.6164, 0]], "relaxed_in": "r²SCAN", "starting_structure": "a calculated one from the Alexandria database", "slab": {"atoms": 36, "thickness_A": 25.8, "surface_cell": {"a": 7.55, "b": 7.95, "gamma": 90.0}}}, "values": {"surface_energy_J_per_m2": 0.44, "ionisation_energy_eV": 1.99, "electron_affinity_eV": 1.68, "ionisation_energy_hse06_eV": 2.08, "electron_affinity_hse06_eV": 1.63, "gap_at_face_eV": 0.31, "tensile_surface_stress_averaged_over_directions_N_per_m": 0.6, "outer_atoms_move_out_from_slab_middle_A": {"Ba": -0.11}}, "ground_state": {"method": "r²SCAN", "program": "dft", "energy_above_hull_meV_per_atom": 58, "magnetic_order": "none"}, "notes_on_the_results": {"notes": ["The remaining notes are on the crystal's structure and ground state.", "In r²SCAN, a gap as narrow as this crystal's is often half the real one, or less."]}, "run_times": {"this_property": ["The learned potential PET-OMat, first guess at the structure, which DFT may not use (12 atoms): 8 s on 4 vCPUs (Intel Xeon).", "The learned potential PET-OMat, screening and relaxations of candidate slabs, 3 runs (at most 128 atoms): from 46 s (1 face) to 3.0 min (12 faces) on 16 vCPUs (Intel Xeon), summing to 5.0 min.", "r²SCAN relaxation in a fixed cell, 8 runs (9 k-points, cell with vacuum): from 15 s (24 atoms, 4 steps) to 55 s (36 atoms, 6 steps) on 16 vCPUs, summing to 4.8 min.", "r²SCAN single point, 7 runs: from 27 s (12 atoms, 4×4×4 k-mesh) to 62 s (24 atoms, 16 k-points, cell with vacuum) on 4 vCPUs, summing to 4.9 min.", "r²SCAN single point, 10 runs (cell with vacuum): from 14 s (24 atoms, 6 k-points) to 34 s (36 atoms, 16 k-points) on 16 vCPUs, summing to 4.1 min.", "r²SCAN single point with band energies, 4 runs (36 atoms, cell with vacuum): from 51 s (16 k-points, bands at 16 k-points) to 88 s (12 k-points, bands at 17 k-points) on 16 vCPUs, summing to 4.7 min.", "r²SCAN single point with band energies, 2 runs (12 atoms, bands at 1 k-point): 13 s (32 k-points) and 15 s (48 k-points) on 4 vCPUs (Intel Xeon).", "HSE06 single point with band energies (12 atoms, 32 k-points, bands at 1 k-point): 25 s on 32 vCPUs (Intel Xeon).", "HSE06 single point, 4 runs (24 atoms, cell with vacuum): from 62 s to 2.0 min (both of those: 6 k-points) on 16 vCPUs (AMD EPYC), summing to 5.9 min.", "Together these used 7.1 vCPU-hours.", "These runs were for 4 cuts of its faces together."]}}